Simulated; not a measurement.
{"formula": "InVO4", "space_group": "Cmcm", "property": "point defect", "of": {"defect": "In on V's site"}, "method": {"name": "HSE06 supercell at one k-point, with the atoms held where r²SCAN left them after a search in PBEsol, and corrected for its size", "program": "VASP 6.6.1, with our DFT code for the band gap and the permittivities, and pydefect 0.10.1 for the correction", "known_error": "This sort of defect wasn't checked systematically, but donors' levels deeper than 0.1 eV were 0.3 eV from measured ones on average, and anion vacancies' 0.5 eV."}, "notes": ["Charges from +4 to −2 were calculated, in a supercell of 72 atoms whose images lie 9.6 Å apart. There, at one mean-value k-point, away from Γ, VASP relaxed 23 defect structures with PBEsol, and then, with r²SCAN, the best at each charge that the defect held. A relaxation stops, often at its first step in the second functional, once it is predicted to gain under 4 meV more in the first or 8 meV in the second, and that gain is counted. One that runs out of steps may have up to 50 meV left. The size correction (after Kumagai and Oba) uses a static permittivity of 7.9 to 10.8 by axis.", "VASP then ran HSE06 on six of the defect's structures and on the perfect cell, with the atoms held. Those are the states that were stable in r²SCAN or might become so, and the hybrid hasn't tested any other charge. The valence-band top is the perfect cell's highest level, moved by r²SCAN's step from its k-point to the true top, and the gap of 4.7 eV is HSE06's by our DFT code.", "The remaining notes are on the crystal's structure and ground state.", "In our tests on thirteen oxides of pentavalent V, the gap in r²SCAN was from 13% narrower than the measured one to 30% wider, and more often wider."], "caution": "Some of these results are doubtful; see the notes after them.", "structure": {"cell": {"a": 5.745, "b": 8.523, "c": 6.645}, "sites": [["In", "4a", 0, 0, 0], ["V", "4c", 0, 0.3599, 0.25], ["O", "8f", 0, 0.248, 0.0458], ["O", "8g", 0.2431, 0.9752, 0.25]], "relaxed_in": "r²SCAN", "starting_structure": "a measured one from the Crystallography Open Database"}, "values": {"host_band_gap_eV": 4.71, "stable_charges": null, "transition_levels": [{"charges": "+3/+2", "above_valence_band_eV": 0.52, "below_conduction_band_eV": 4.19}, {"charges": "+2/+1", "above_valence_band_eV": 1.81, "below_conduction_band_eV": 2.9}, {"charges": "+1/-2", "above_valence_band_eV": null, "below_conduction_band_eV": null}]}, "ground_state": {"method": "r²SCAN", "program": "our DFT code", "energy_above_hull_meV_per_atom": 0, "magnetic_order": "none"}, "notes_on_the_results": {"notes": ["The study in r²SCAN has these doubts. The closed shell at a charge of 0 came out unstable beside a stable open one, from whose structure it wasn't started. So a lower form or spin of it may have been missed, and its energy and levels aren't settled. That charge may be the lowest in mid-gap, so the energy there isn't settled. The hybrid ran only on its structures, so a level beside a charge of 0 isn't settled here either.", "As the Fermi level rises through the gap, the defect's charge seems to go from +3 to +2, then +1, then −2. (+3/+2) lies 0.52 eV above the valence-band top and 4.19 eV below the conduction-band bottom. (+2/+1) lies 1.81 eV above the valence-band top and 2.90 eV below the conduction-band bottom. (+1/−2) isn't settled, and came out 2.74 eV above the valence-band top and 1.97 eV below the conduction-band bottom. It takes more than one electron at once (negative U), and there the charge 0 lies 0.38 eV higher and −1 lies 0.34 eV higher.", "Counting from the valence-band top, the study from r²SCAN's energies, in the same gap, has (+3/+2) at 0.44 eV; (+2/+1) at 1.75 eV; (+1/−2) at 2.58 eV. Not all of that study's levels are settled.", "At a charge of −2, it has 4 O at 1.98 to 2.06 Å, where V had 4 O at 1.66 to 1.77 Å. At a charge of +1, with one unpaired electron and 97% of the atoms' spin on two O, it has 4 O at 2.00 to 2.11 Å, where V had 4 O at 1.66 to 1.77 Å (of which 2 O are now 3.44 Å away), and lies 2.3 Å off the site, and 2 O atoms have moved 0.7 Å off their sites. At a charge of +2, with two unpaired electrons and 95% of the atoms' spin on two O, it has 4 O at 2.02 to 2.11 Å, where V had 4 O at 1.66 to 1.77 Å (of which 2 O are now 3.22 to 3.59 Å away), and lies 2.5 Å off the site, and one O atom has moved 1.3 Å towards the defect's site. At a charge of +3, with one unpaired electron and 96% of the atoms' spin on two O, it has 4 O at 2.01 to 2.30 Å, where V had 4 O at 1.66 to 1.77 Å (of which 2 O are now 3.15 to 3.52 Å away), and lies 2.7 Å off the site, and one O atom has moved 1.7 Å off its site.", "At a charge of −1, HSE06 leaves a force of 1.3 eV/Å, net of any in the perfect cell, on an atom of a localised state that misses being stable by 0.34 eV, so that state might gain up to some tenths of an eV by relaxing.", "Each charge's spin was chosen in PBEsol, at a k-point that splits degenerate levels, so a higher one may be the true one. At a charge of +1, +2 and +3 it has moved so far that it is really an interstitial beside a vacancy. Only the nearest neighbours are listed, so longer bonds may be left out.", "In the study in r²SCAN, the last hole at a charge of +3 is bound hardly more deeply, if at all, than one that traps itself in the perfect crystal, which gains 0.33 eV with its self-interaction avoided. So it may belong or pass to the host, and that charge may not be stable. In such a compound of V, HSE06's gap may be too wide as well as too narrow, and the levels' depths err with it."]}, "run_times": {"this_property": ["Our DFT code, r²SCAN single point (12 atoms, 60 k-points): 9 s on 4 vCPUs (Intel Xeon Platinum 8375C).", "Our DFT code, HSE06 single point with band energies (12 atoms, 45 k-points, bands at 1 k-point): 47 s on 16 vCPUs (Intel Xeon).", "Our DFT code, r²SCAN single point with band energies (12 atoms, 180 k-points, bands at 4 k-points): 18 s on 4 vCPUs (Intel Xeon).", "Our DFT code, r²SCAN DFPT Γ-point phonons, permittivity and Born charges with their ground state (12 atoms, 60 k-points, further k-points of its own for the field's response): 28 s on 16 vCPUs (AMD EPYC).", "pydefect, finite-size charge corrections, 29 runs: 2 to 3 s each on 4 vCPUs (AMD EPYC), summing to 79 s.", "Its runs, timed or not, include those on the perfect crystal, and the semilocal search for the defect's structures."]}}